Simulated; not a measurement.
{"formula": "C10H6Br2Cl4CuN2", "space_group": "C2/c", "property": "band gap", "method": {"name": "HSE06, without phonons or spin–orbit coupling", "program": "dft", "known_error": "In our tests on 44 magnetic insulators of 3d metals, HSE06 missed the measured gap, mostly an edge of absorption, by 0.7 eV on average, and was usually too wide."}, "notes": ["Whether the gap is direct is judged in the zone of the magnetic cell, which is twice as large as the crystal's primitive cell and folds its bands.", "Excitations within a partly filled d shell can absorb light far below this gap.", "The remaining notes are on the crystal's structure and ground state.", "r²SCAN binds monovalent Cu in halides too weakly against divalent Cu and the metal, by 0.3 to 0.5 eV for each Cu atom in our tests against measurement. So it makes the real CuCl, CuBr and CuI unstable, and halides with less Cu too stable.", "r²SCAN+rVV10 can choose the wrong magnetic order, or give one to a crystal that really has none."], "structure": {"cell": {"a": 7.952, "b": 12.697, "c": 14.534, "beta": 91.54}, "sites": [["Cu", "4e", 0, 0.2034, 0.25], ["C", "8f", 0.0022, 0.2555, 0.9257], ["C", "8f", 0.059, 0.3156, 0.0786], ["C", "8f", 0.0682, 0.3317, 0.9845], ["C", "8f", 0.0728, 0.1677, 0.5361], ["C", "8f", 0.0814, 0.1581, 0.4416], ["N", "8f", 0.0142, 0.2313, 0.3849], ["H", "8f", 0.0098, 0.2652, 0.852], ["H", "8f", 0.1279, 0.4015, 0.9579], ["H", "8f", 0.1422, 0.0922, 0.4089], ["Br", "8f", 0.1588, 0.0598, 0.6134], ["Cl", "8f", 0.1424, 0.4075, 0.1536], ["Cl", "8f", 0.2374, 0.359, 0.7563]], "relaxed_in": "r²SCAN+rVV10", "starting_structure": "a measured one from the Crystallography Open Database"}, "values": {"band_gap_eV": 3.02, "gap_type": "indirect, but nearly direct", "least_direct_gap_eV": 3.03, "sizes_of_the_largest_moments_within_atomic_spheres_μB": {"Cu": 0.68}}, "ground_state": {"method": "r²SCAN+rVV10", "program": "dft", "energy_above_hull_meV_per_atom": 255, "band_gap_eV": 1.38, "magnetic_order": "antiferromagnetic"}, "notes_on_the_results": {"notes": ["The remaining notes are on the crystal's structure and ground state.", "The spins lie 7.5 Å or more apart and hardly couple, so they would be paramagnetic at all but the lowest temperatures."]}, "run_times": {"this_property": ["HSE06 single point with band energies (100 atoms, 4 k-points, bands at 3 k-points, spin-polarised): 67 s on 32 vCPUs (AMD EPYC)."]}}